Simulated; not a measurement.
{"formula": "Bi2MgO4", "space_group": "C2/m", "property": "point defect", "of": {"defect": "interstitial Bi"}, "method": {"name": "r²SCAN supercell at one k-point, searched from several starting structures in PBEsol, relaxed in VASP, given its energies by single points in our DFT code, corrected for its size, and set against HSE06's band edges", "program": "VASP 6.6.1 for the supercells' structures, with our DFT code for their energies, our DFT code for the band edges and the permittivity, and pydefect 0.10.1 for the correction", "known_error": "This sort of defect wasn't checked systematically, but donors' levels deeper than 0.1 eV were 0.4 eV from measured ones on average, and anion vacancies' 0.6 eV; formation energies were 0.5 eV off for Schottky and Frenkel pairs, nearly all in halides, and a like calculation of neutral oxygen vacancies was 0.8 eV off. All those tests but the oxygen vacancies' had VASP's energies for the supercells, and not our DFT code's. The cells weren't relaxed again in our DFT code, which would usually change the energies only slightly. A capture's relaxation and emission peak are more sensitive to that."}, "notes": ["Charges from +3 to −3 were calculated, in a supercell of 56 atoms whose images lie 9.5 Å apart. There, at one mean-value k-point, away from Γ, VASP relaxed 22 defect structures with PBEsol, and then, with r²SCAN, the best at each charge that the defect held. A relaxation stops, often at its first step in the second functional, once it is predicted to gain under 4 meV more in the first or 8 meV in the second, and that gain is counted. One that runs out of steps may have up to 50 meV left. The size correction (after Kumagai and Oba) uses a static permittivity of 8 to 42 by axis."], "caution": "Some of these results are doubtful; see the notes after them.", "structure": {"cell": {"a": 10.306, "b": 3.365, "c": 6.701, "beta": 115.17}, "sites": [["Bi", "4i", 0.2051, 0, 0.2265], ["Mg", "2c", 0, 0, 0.5], ["O", "4i", 0.1679, 0, 0.8056], ["O", "4i", 0.3779, 0, 0.5502]], "relaxed_in": "r²SCAN", "starting_structure": "a calculated one from the Materials Project"}, "values": {"host_band_gap_eV": 3.23, "stable_charges": null, "transition_levels": [{"charges": "+3/-1", "above_valence_band_eV": 2.53, "below_conduction_band_eV": 0.7}], "formation_energy_with_fermi_level_at_valence_band_top_eV": {"+3": -3.11, "+1": 2.31, "0": 4.7, "-1": 7.01, "-2": 10.73}, "formation_energy_with_fermi_level_in_mid_gap_eV": 1.73, "growth_for_these_energies": {"favours_the_defect": "most", "chemical_potentials_from_elements_at_0_K_eV": {"Bi": 0.0}, "in_equilibrium_with": ["the phases into which the crystal would decompose, in its place", "elemental Bi"]}, "opposite_growth": {"chemical_potentials_from_elements_at_0_K_eV": {"Bi": -1.56}, "in_equilibrium_with": ["the phases into which the crystal would decompose, in its place", "O₂ gas at 1000 K and 1 bar", "solid Bi₂O₃ from the Materials Project"], "adds_to_formation_energy_eV": 1.56}, "capture_of_a_carrier": {"charge_before": -1, "captures": "hole", "zero_phonon_line_eV": 2.31, "relaxation_energy_eV": 0.56, "mean_phonon_energy_meV": null, "huang_rhys_factor": null, "classical_barrier_to_nonradiative_capture_eV": null, "emission_peak_if_radiative_eV": 1.75, "emission_width_at_300_K_eV": 0.44}}, "ground_state": {"method": "r²SCAN", "program": "our DFT code", "energy_above_hull_meV_per_atom": 49, "magnetic_order": "none"}, "notes_on_the_results": {"notes": ["Aligned by the mean electrostatic potential, HSE06's valence-band top lies 0.50 eV below r²SCAN's, and its conduction-band bottom 0.21 eV above r²SCAN's, whose gap is 2.53 eV with the supercell's settings. These values leave out spin–orbit coupling, which narrows the ground state's gap by 0.08 eV. Unless it is said below, a deep level stays put while those edges move, so its depth changes by that edge's shift.", "The formation energies and levels are from single points in our DFT code with r²SCAN, at the same k-point, on the structures that VASP relaxed: the perfect cell's and the defect's at charges of +3, +2, +1, 0, −1 and −2, and also as the trapped electron distorts it. The elements' energies are our DFT code's too, as the chemical potentials are. The structures, the spins, the orbitals that decide which states count and the relaxation that follows a capture are VASP's. So are r²SCAN's own gap and band edges above, and the energy by which the perfect crystal traps a carrier, which therefore compares only roughly with the energies here.", "The level (+3/−1) takes more than one electron at once (negative U), and there the charge +2 lies 0.44 eV higher with its electron self-trapped (and its self-interaction taken out), +1 lies 0.36 eV higher and 0 lies 0.22 eV higher.", "At a charge of +3, it has 3 O at 2.10 to 2.17 Å. At a charge of −1, it has 4 O at 2.20 to 2.32 Å, and one Bi atom has moved 1.4 Å away from it.", "At a charge of +1 it or the atoms near it can rearrange, but the best such structure that was found misses being stable by 0.36 eV where it comes nearest: it has 2 O at 2.17 to 2.20 Å, and one Bi atom has moved 1.0 Å away from it.", "These energies put the crystal 49 meV per atom above its competing phases of other formulas, so it is taken as level with them, which narrows the chemical potentials' range or fixes them.", "At a charge of −1 the defect can capture a hole from the valence-band top, which frees 2.31 eV. The atoms then move, and give 0.56 eV to phonons, so the emission peaks at 1.75 eV. Of that relaxation, 0.29 eV is the correction for the cell's size, mostly for the ions' polarisation beyond it. The motion and its forces are only those within the cell. By the forces that set off that motion, the phonons' mean energy is 40 meV, and so the Huang–Rhys factor is 14. That makes the band 0.35 eV wide at half its height in the cold, and 0.44 eV at 300 K. The two states' parabolas cross 1.4 eV up, which is the classical barrier to capture without light. Any error in HSE06's gap passes into these energies. This capture is at the level (0/−1), 2.31 eV above the valence-band top and 0.92 eV below the conduction-band bottom. That isn't among the levels above, since the state at a charge of 0 misses being stable by 0.22 eV where it comes nearest. In that state, with one unpaired electron and 50% of the atoms' spin on one Bi, it has 3 O at 2.29 to 2.72 Å, and one Bi atom has moved 1.6 Å away from it. The atoms' path between the two charges isn't known, so the phonons' energy, the Huang–Rhys factor and the barrier can't be trusted. The hole is taken from its band's edge, though by this method it first traps itself in this crystal, by 0.36 eV, which would lower the zero-phonon line by as much. In our tests in GaN, this method's emission peaks were 0.15 to 0.9 eV too low.", "At a charge of −1 at least one starting structure didn't settle, or rearranged the whole cell, and is left out. The search stops at a charge of +3, though the defect has more electrons to lose. So a level may be missing, and the formation energy too high where the Fermi level is low. At charges of −1 and −2, besides the usual starting structures, two of the structures began with this Bi in the void that it takes at a charge of +1. No such starting structure gave a lower state that holds its charge.", "A separate search, for the crystal's doping limits, found this defect lower, with a formation energy at the valence-band top of −3.29 eV at a charge of +5 (for a charged state, that is VASP's energy plus the two codes' difference in this study). So which charges are stable isn't settled, nor is any level or energy that this undercuts.", "These numbers aren't settled, and are only for information. The charges that came out stable are +3 and −1.", "With the Fermi level at the valence-band top, the formation energy is −0.14 eV at a charge of +2. By these runs that charge is never stable.", "O₂ is taken as no richer than at 1000 K and 1 bar, and all else is at 0 K. With the Fermi level less than 1.04 eV above the valence-band top its energy is below zero, so it would form until it had pushed the Fermi level back.", "At a charge of −2, where it isn't stable, the last carriers may be the band's own, which only so small a cell holds near the defect. Each charge's spin was chosen at a k-point that splits degenerate levels, and in PBEsol unless another came close there, so a higher one may be the true one. Only its likeliest places were calculated, so a lower one may have been missed. Only the nearest neighbours are listed, so longer bonds may be left out. In such a compound of Bi, HSE06's gap may be too wide as well as too narrow, and the levels' depths err with it. The edges' error also passes into the formation energies of charged states, and of those with a shallow or localised carrier.", "The remaining notes are on the crystal's structure and ground state.", "The crystal's relaxation began in space group C2/m with 14 atoms in the primitive cell, and ended within 0.03 Å of a smaller cell in that group.", "Another structure of this formula, one built by analogy with a form of MgSb₂O₄, in space group P4_2/mbc, lies 39 meV per atom below the crystal.", "Without spin–orbit coupling, a wide gap in r²SCAN of an oxide of Bi is typically within about 10% of the measured edge of absorption."]}, "run_times": {"this_property": ["Our DFT code, r²SCAN single point, 2 runs (7 atoms): 7 s (108 k-points) and 19 s (450 k-points) on 4 vCPUs.", "Our DFT code, HSE06 single point with band energies (7 atoms, 108 k-points, bands at 3 k-points): 45 s on 16 vCPUs (Intel Xeon).", "Our DFT code, r²SCAN single point with band energies (7 atoms, 225 k-points, bands at 4 k-points): 9 s on 4 vCPUs (Intel Xeon Platinum 8488C).", "Our DFT code, r²SCAN DFPT Γ-point phonons, permittivity and Born charges with their ground state (7 atoms, 108 k-points, further k-points of its own for the field's response): 13 s on 16 vCPUs (AMD EPYC).", "pydefect, finite-size charge corrections, 31 runs: 2 to 6 s each on 4 vCPUs, summing to 76 s.", "Our DFT code, r²SCAN single point, 8 runs (1 k-point): from 21 s (56 atoms) to 62 s (57 atoms, spin-polarised, charged cell) on 4 vCPUs (Intel Xeon), summing to 5.6 min.", "Our DFT code, r²SCAN single point with band energies (7 atoms, 225 k-points, bands at 18 k-points): 8 s on 4 vCPUs (Intel Xeon).", "Its runs, timed or not, include those on the perfect crystal, and any on an element, but not those behind its hull of competing phases."]}}